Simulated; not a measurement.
{"film": "amorphous In–Zn oxide (In:Zn = 1:3)", "defect": "an oxygen vacancy", "method": "Plane-wave PAW DFT in VASP 6.6.1, with the potentials In_d, Ga_d_GW, Zn, O and H, at 450 eV, in a periodic amorphous cell of about 72 metal atoms, made self-consistent at the one k-point (¼, ¼, ¼). Each run begins with a rough one in PBEsol, which in a charged cell gives a BRMIX warning, as it starts from neutral atoms. Every run is a single point at a structure that r²SCAN relaxed in our DFT code, in a cell that a learned potential had quenched. A defect's structure is a minimum from a search about one site. It needn't be the lowest there, nor its charge the stable one. The cell has one defect for about 100 O, and a uniform background cancels any charge. Its O are matched to the perfect film's by the least movement, which also names any vacant site, and a distance from the defect is from the nearest of that site and its H. r²SCAN and LAK are meta-GGAs, and HSE06 is a screened hybrid. A quadrupole coupling, as NMR sees it, is C_Q = eQV_zz/h, where V_zz is the largest principal value in size of the electric field gradient at the nucleus, with the atoms at rest and no spin. η is that tensor's asymmetry, from 0 to 1, and near 1 the sign of C_Q means little. Q is 2.85783 for ²H, −25.58 for ¹⁷O, 772 for ¹¹⁵In, 107 for ⁷¹Ga and 122 for ⁶⁷Zn, in mb (Pyykkö, Mol. Phys. 116, 1328, 2018), the last good to 8%. The cores are frozen, so their polarisation is left out. The atoms described are any H, any hydroxyl's O, the nearest metal to any H on metal and, where electrons are trapped, the nearby metal or pair of metals whose spheres gain most s electrons in r²SCAN. Beside an H, those must also match the metals that hold the electrons in our DFT code. If that leaves no O or no metal, the most changed one is added, which is that within 4 Å whose 1s level the defect moves most, up or down. In, Ga and Zn count as bonded to O within 2.65, 2.35 and 2.5 Å, and to H within 2.45, 2.2 and 2.25, and H to O within 1.3.", "film's_making": "The film is modelled by 7 cubic, periodic and stoichiometric cells of 153 atoms, with no surface and no hydrogen of their own. A learned potential cooled each from a melt, at 30 K/ps from 1,900 to 700 K, at no pressure. Most compositions were cooled more slowly, but those like this one then tend to crystallise. 3 more of this film's cells were dropped for beginning to crystallise. r²SCAN relaxed the cells to zero pressure, though a cube keeps a shear stress of about 1 GPa, and aged them: it put a vacancy (neutral, and +2) or a proton at each O, or a hydride beside each metal atom, relaxed, undid that and relaxed again, and kept any form that was over 0.04 eV lower with no O–O or metal–metal bond. A wider search can still find lower ones. A sputtered or ALD film isn't made so, and its structure may differ.", "known_errors": "Against PySCF's r²SCAN with all electrons in 11 small molecules, the gradients at In, Ga and Zn were on average 10 to 12% too small with the usual potentials, and 2 to 4% with semicore ones, which free the next s and p shells. With either they were about 4% too small at O, and 3% too large at H. In four cells of amorphous InGaZnO₄, semicore potentials raised In's by 10%, Ga's by 9% and Zn's by 4%. No value here is corrected for that. In five defects' cells with the usual potentials, a cutoff of 600 eV or four k-points moved an element's in r²SCAN by under 1% on average. No larger cell was tried, and no second code has repeated a film.", "lab_check": "Against seven measured couplings of Zn, Ga and O in crystalline oxides and hydroxides, r²SCAN's median miss was 20%, which misses our bar of 15%, LAK's 20% and HSE06's 18%. r²SCAN's were 20 to 26% too small at three Ga, 43% at the one Zn, and up to 17% too large at three O. With semicore potentials, which we tried afterwards, its median miss was 18%. We found none at In or H, or in a film.", "series": "Quadrupole couplings: oxygen vacancies in amorphous In–Zn oxide (In:Zn = 1:3)", "cell": {"name": "cell 6, site 74", "atoms_with_no_defect": "In18 Zn54 O81", "side_Å": 12.46, "film's_density_g/cm³": 6.03}, "charge": "+2", "metals_about_the_vacant_site_in_the_perfect_film": "InZn3", "atoms_within_4_Å_of_the_defect_or_described_below,_by_their_numbers_in_this_cell,_xyz_in_Å": "the vacant site: 0.00 0.00 0.00; O 138: -1.40 0.68 0.14; Zn 68: -0.59 1.57 -1.31; Zn 51: -0.63 0.32 2.01; In 9: -2.10 -1.44 -0.09; Zn 32: 2.57 0.56 -0.91; O 148: 2.47 1.33 0.84; O 127: -1.78 -1.28 2.01; O 140: -0.64 -3.05 0.04; In 13: 1.53 -2.87 -0.11; O 111: 2.93 -1.38 -0.64; O 150: -2.03 -1.55 -2.16; O 142: 2.04 0.13 -2.74; O 78: 0.31 3.27 -1.02; Zn 45: -2.61 1.96 1.22; Zn 25: 1.58 3.11 0.55; O 110: 0.55 0.17 3.51; Zn 19: -0.67 -2.87 2.08; O 72: 1.28 -2.70 2.07; O 84: -0.39 1.77 -3.15; Zn 47: -0.40 -2.30 -2.92; O 114: 1.31 -2.83 -2.27; O 133: -1.90 1.47 3.08", "about_this_form": ["A wider search in r²SCAN has since found a lower form at this site and charge."], "nuclei": [{"nucleus": "¹⁷O of atom 138", "is": "the most changed O within 4 Å", "neighbours_(and_how_many_O_each_metal_has)": "Zn at 1.89 Å (3 O), Zn at 2.06 Å (4 O), Zn at 2.06 Å (4 O), In at 2.25 Å (5 O)", "from_the_defect_Å": 1.57, "in_the_perfect_film": "Zn at 1.98 Å (4 O), Zn at 2.04 Å (4 O), In at 2.20 Å (6 O), In at 2.24 Å (5 O)", "moved_from_there_Å": 1.26, "in_the_perfect_film_in_r²SCAN": {"C_Q_MHz": 2.86, "η": 0.37}, "C_Q_MHz": {"r²SCAN": -1.31, "LAK": -1.19, "HSE06": -1.34}, "η": {"r²SCAN": 0.51, "LAK": 0.44, "HSE06": 0.65}}, {"nucleus": "⁶⁷Zn of atom 68", "is": "the most changed metal within 4 Å", "neighbours": "O at 1.86, 1.89 and 1.94 Å; nearest metal Zn at 3.04 Å", "from_the_defect_Å": 2.13, "in_the_perfect_film": "O at 1.96, 2.00, 2.01 and 2.04 Å; nearest metal Zn at 3.03 Å", "moved_from_there_Å": 0.31, "in_the_perfect_film_in_r²SCAN": {"C_Q_MHz": -18.5, "η": 0.74}, "C_Q_MHz": {"r²SCAN": 52.4, "LAK": 53.1, "HSE06": 53.4}, "η": {"r²SCAN": 0.39, "LAK": 0.38, "HSE06": 0.44}}], "other_atoms_within_4_Å": {"columns": "the atom (and its neighbours), its distance from the defect in Å, C_Q in MHz in the perfect film in r²SCAN, the same here in r²SCAN, LAK and HSE06, and η here in r²SCAN", "rows": ["Zn 51 (4 O) 2.13 -20.5 -19.8 -20.0 -20.8 0.75", "In 9 (5 O, was 6 O) 2.55 239 -269 -268 -288 0.79", "Zn 32 (4 O) 2.78 15.3 33.3 34.0 34.0 0.73", "O 148 (InZn3) 2.93 -2.76 -2.77 -2.63 -2.92 0.55", "O 127 (InZn3) 2.98 1.93 -2.10 -1.98 -2.22 0.52", "O 140 (In3Zn) 3.11 2.26 2.47 2.40 2.62 0.59", "In 13 (5 O) 3.26 -118 -89 -87 -94 0.65", "O 111 (In2Zn2) 3.30 -2.48 -2.41 -2.28 -2.54 0.28", "O 150 (In2Zn2) 3.34 3.58 3.90 3.60 4.07 0.78", "O 142 (In2Zn2) 3.42 1.96 2.74 2.55 2.91 0.73", "O 78 (Zn4) 3.44 -1.49 -1.71 -1.67 -1.75 0.60", "Zn 45 (4 O) 3.48 -12.0 -17.0 -17.2 -17.4 0.99", "Zn 25 (4 O) 3.53 -10.2 -15.1 -15.4 -15.8 0.49", "O 110 (InZn3) 3.55 -1.54 -1.09 -1.14 -1.18 0.82", "Zn 19 (4 O) 3.61 23.6 26.0 26.5 26.6 0.30", "O 72 (InZn3) 3.63 -2.43 -2.69 -2.50 -2.87 0.48", "O 84 (InZn3) 3.64 -2.46 -2.70 -2.57 -2.83 0.61", "Zn 47 (4 O) 3.73 -27.6 -24.4 -24.7 -25.2 0.91", "O 114 (In2Zn2) 3.86 0.63 0.87 0.88 0.87 0.23", "O 133 (Zn4) 3.90 -2.43 -2.26 -2.18 -2.32 0.81"]}, "run_times": ["r²SCAN ground state, with core levels and field gradients, in VASP, 2 runs (152 to 153 atoms): 536 to 562 s each on 16 vCPUs (Intel Xeon).", "LAK ground state, with core levels and field gradients, in VASP (152 atoms): 721 s on 16 vCPUs (AMD EPYC).", "HSE06 ground state, with core levels and field gradients, in VASP (152 atoms): 2,846 s on 16 vCPUs (AMD EPYC)."]}